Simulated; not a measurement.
{"series": "Binding of C₃H₂O₄²⁻, to give Pb(II) with n × malonate, at a net charge of +2 − 2n", "what_changes": "the number of ligands, n", "about": "These values are gathered from the members' own records, and the series may have further members that aren't given here. A pair of members is compared in the methods that have both. The methods disagree on it if two put it in opposite orders, each by more than any stated margin, and it's otherwise too close to tell if one is within that margin. Signs are counted likewise. A percentage is null where the mean size is within the margin. Agreement between methods doesn't show that they're right.", "quantities": [{"quantity": "log₁₀ K of binding, with 12 outer waters", "methods_and_checks": ["Single points in def2-TZVPD and SMD water, with any CCSD(T) in a local approximation (DLPNO) and near its basis limit, on B3LYP-D4's structures and vibrations of the lowest forms that a learned potential proposed, at 25 °C. Any CCSD(T) has ωB97M-V's outer waters. All methods share their arrangements, which scatter by about 6 kJ/mol a solute, so small differences between members may be chance. Against 553 binding constants that were measured, or follow from measured constants, ωB97M-V's values with 12 outer waters were 2.5 powers of ten off on average (50% of their mean size), with a mean error of +1.8. The other methods' average misses were: PBE0-D3(BJ) 3.3, r²SCAN-D4 2.9, CCSD(T) 2.5 (on 131). Between like-charged cases that differ only in the ion or the ligand, the 2741 changes were off by 67% of their measured mean size, and 92% of the 1754 of a power of ten or more had the right sign. Within one oxidation state, the 2708 changes were off by 67% of their measured mean size, and 92% of the 1736 of a power of ten or more had the right sign. The check of ωB97M-V, whose marks were 2 powers of ten, 50% and 85%, was missed."], "members": [{"member": "n = 1", "note": "[Pb(H₂O)₆]²⁺ + C₃H₂O₄²⁻ ⇌ [Pb(C₃H₂O₄)(H₂O)₃] + 3 H₂O.", "ωB97M-V": 5.6, "PBE0-D3(BJ)": 7.6, "r²SCAN-D4": 6.9}, {"member": "n = 2", "note": "[Pb(C₃H₂O₄)(H₂O)₃] + C₃H₂O₄²⁻ ⇌ [Pb(C₃H₂O₄)₂(H₂O)]²⁻ + 2 H₂O.", "ωB97M-V": 0.6, "PBE0-D3(BJ)": -0.1, "r²SCAN-D4": -1.1, "CCSD(T)": 2.4}], "agreement": {"margin": 0.5, "all methods": {"on_each_member's_sign": {"agree": 1, "disagree": 1}, "on_each_pair's_order": {"agree": 1, "disagree": 0}}, "PBE0-D3(BJ) against ωB97M-V": {"on_each_member's_sign": {"agree": 1, "disagree": 0, "too_close_to_tell": 1}, "on_each_pair's_order": {"agree": 1, "disagree": 0}, "mean_difference": 0.65, "mean_absolute_difference_as_percent_of_the_mean_size": 43.5, "mean_absolute_difference_in_changes_between_members_as_percent_of_their_mean_size": 54.0}, "r²SCAN-D4 against ωB97M-V": {"on_each_member's_sign": {"agree": 1, "disagree": 1}, "on_each_pair's_order": {"agree": 1, "disagree": 0}, "mean_difference": -0.2, "mean_absolute_difference_as_percent_of_the_mean_size": 48.4, "mean_absolute_difference_in_changes_between_members_as_percent_of_their_mean_size": 60.0}}}, {"quantity": "log₁₀ K of binding, with no outer waters", "methods_and_checks": ["Single points in def2-TZVPD and SMD water, with any CCSD(T) in a local approximation (DLPNO) and near its basis limit, on B3LYP-D4's structures and vibrations of the lowest forms that a learned potential proposed, at 25 °C. Each species' form was chosen by ωB97M-V, allowing for outer waters, and so needn't be its lowest without them, or in another method. Against 553 binding constants that were measured, or follow from measured constants, ωB97M-V's values with no outer waters were 9.3 powers of ten off on average (185% of their mean size), with a mean error of +9.3. The other methods' average misses were: PBE0-D3(BJ) 10.0, r²SCAN-D4 10.1, LC-ωPBE-D3(BJ) 10.4, CCSD(T) 9.1 (on 188). Between like-charged cases that differ only in the ion or the ligand, the 2741 changes were off by 121% of their measured mean size, and 93% of the 1754 of a power of ten or more had the right sign. Within one oxidation state, the 2708 changes were off by 120% of their measured mean size, and 93% of the 1736 of a power of ten or more had the right sign. The check of ωB97M-V, whose marks were 2 powers of ten, 50% and 85%, was missed."], "members": [{"member": "n = 1", "note": "[Pb(H₂O)₆]²⁺ + C₃H₂O₄²⁻ ⇌ [Pb(C₃H₂O₄)(H₂O)₃] + 3 H₂O.", "ωB97M-V": 12.2, "PBE0-D3(BJ)": 13.3, "r²SCAN-D4": 13.1, "LC-ωPBE-D3(BJ)": 12.9, "CCSD(T)": 13.3}, {"member": "n = 2", "note": "[Pb(C₃H₂O₄)(H₂O)₃] + C₃H₂O₄²⁻ ⇌ [Pb(C₃H₂O₄)₂(H₂O)]²⁻ + 2 H₂O.", "ωB97M-V": 7.7, "PBE0-D3(BJ)": 7.3, "r²SCAN-D4": 7.7, "LC-ωPBE-D3(BJ)": 8.2, "CCSD(T)": 9.6}], "agreement": {"margin": 0.5, "all methods": {"on_each_member's_sign": {"agree": 2, "disagree": 0}, "on_each_pair's_order": {"agree": 1, "disagree": 0}}, "PBE0-D3(BJ) against ωB97M-V": {"on_each_member's_sign": {"agree": 2, "disagree": 0}, "on_each_pair's_order": {"agree": 1, "disagree": 0}, "mean_difference": 0.35, "mean_absolute_difference_as_percent_of_the_mean_size": 7.5, "mean_absolute_difference_in_changes_between_members_as_percent_of_their_mean_size": 33.3}, "r²SCAN-D4 against ωB97M-V": {"on_each_member's_sign": {"agree": 2, "disagree": 0}, "on_each_pair's_order": {"agree": 1, "disagree": 0}, "mean_difference": 0.45, "mean_absolute_difference_as_percent_of_the_mean_size": 4.5, "mean_absolute_difference_in_changes_between_members_as_percent_of_their_mean_size": 20.0}, "LC-ωPBE-D3(BJ) against ωB97M-V": {"on_each_member's_sign": {"agree": 2, "disagree": 0}, "on_each_pair's_order": {"agree": 1, "disagree": 0}, "mean_difference": 0.6, "mean_absolute_difference_as_percent_of_the_mean_size": 6.0, "mean_absolute_difference_in_changes_between_members_as_percent_of_their_mean_size": 4.4}, "CCSD(T) against ωB97M-V": {"on_each_member's_sign": {"agree": 2, "disagree": 0}, "on_each_pair's_order": {"agree": 1, "disagree": 0}, "mean_difference": 1.5, "mean_absolute_difference_as_percent_of_the_mean_size": 15.1, "mean_absolute_difference_in_changes_between_members_as_percent_of_their_mean_size": 17.8}}}, {"quantity": "the product's shortest bond from the centre to that ligand, in Å", "methods_and_checks": ["B3LYP-D4 in C-PCM water, with no outer waters. Each species' form was chosen by ωB97M-V, allowing for outer waters, and so needn't be its lowest without them, or in another method."], "members": [{"member": "n = 1", "note": "In [Pb(C₃H₂O₄)(H₂O)₃].", "B3LYP-D4": 2.365}, {"member": "n = 2", "note": "In [Pb(C₃H₂O₄)₂(H₂O)]²⁻.", "B3LYP-D4": 2.379}]}]}